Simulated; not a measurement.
{"material": "amorphous Ge₃₆Si₂₇Te₂₁Se₁₆", "family": "selector and phase-change alloys", "design": {"base": "Ge", "second": "Te", "second_percent": 21, "third": "Si", "third_percent": 27, "fourth": "Se", "fourth_percent": 16}, "nominal_atomic_percent": {"Ge": 36.0, "Se": 16.0, "Si": 27.0, "Te": 21.0}, "method": "A learned potential (a NEP) cooled 6 melts of about 100 atoms (starting temperature 1200 K) at 0.7 K/ps, under 0.3 GPa, and another, PET-MAD, annealed them. r²SCAN+rVV10 then relaxed each glass's atoms and volume at 0 K. The melts were cooled under a load, which was chosen to bring six trial glasses near their measured densities. So fast a quench leaves more disorder than a real glass has, and the composition may really crystallise or unmix. The cells were relaxed in r²SCAN+rVV10 at one k-point, without spin, first by VASP and then more tightly by our DFT code, which moved a cell's atoms by up to 0.12 Å. The density, the neighbours, the spectrum and HSE06's levels are our DFT code's, of the cells as it left them. The moduli, the formation energy and any dielectric constant are VASP's, of the cells as VASP had left them. A cell counts as relaxed if no force is over 0.15 eV/Å. A learned potential proposes how the ions follow a strain or a field, and directions in which it slides are pinned. That can leave one cell's modulus a fifth too high. The moduli are Voigt's averages, an upper bound. Neighbours are counted within 0.4 Å of the sum of their covalent radii but not across four-membered rings, and their means are over the atoms. The mean bond length averages each kind of bond's median. The formation energy is from the elements' crystals and molecules, whose runs had their own cutoff and k-meshes, with no correction. The electrons' responses are plain r²SCAN's. The spectrum is our DFT code's, of independent electrons on a 2×2×2 mesh, with the empty bands raised by HSE06's shift. Tauc's line is fitted where α is 100,000 to 400,000 per cm. The index is at 1550 nm, from that spectrum alone. The index leaves out the defects' absorption, below the Tauc gap or under 0.25 eV in r²SCAN. From that cut up to the foot of the range of Tauc's fit, or to 0.2 eV above the cut if that is higher, ε₂ is capped by a curve of Tauc's form, (1 − cut/E)², which is scaled to meet the spectrum there, so that ε₂ falls to zero with no step. That shape is a choice. The index's standard error holds the cut and the cap still. A nearly gapless cell's index can be a fifth from the others'. The gap between a cell's HSE06 levels is left out where its gap at Γ in r²SCAN+rVV10 is under 0.25 eV, as such a cell may have a lower state with spin. In plain r²SCAN the mean gap of the cells whose HSE06 gaps are given is 0.49 eV at Γ, but 0.38 eV on the spectrum's mesh, so a gap at Γ can overstate a cell's band gap.", "check_against_measurements": {"summary": "Against measurements on chalcogenide films and glasses, this method's mean error, and its root-mean-square error in a change, were: density 3% low and 4% (32 cases, and 1 with no value); Young's modulus 14% low and 20% (32 cases); index 7% high and 11% (18 cases); dielectric constant κ 4% high and 24% (8 cases, and 2 with no value); Tauc gap 22% low and 29% (27 cases). Over amorphous materials of all sorts, they were 1% high and 2% for 50 bond lengths, and 1% high and 13% for 53 coordination numbers. Between like materials the Tauc gap did no better than predicting no change. There were too few cases to judge dielectric constant κ. No formation energy or thermal conductivity was compared. The check didn't have the cap on the spectrum, or our DFT code's relaxation, spectra and levels, so the errors with those are untested.", "properties": {"density": {"bar": "met", "least_change_taken_as_resolved": "10%"}, "Young's modulus": {"bar": "missed, with an error in a change of 20%, against a bar of 13% and 44% for predicting no change", "least_change_taken_as_resolved": "22%"}, "refractive index": {"bar": "missed, with an error in a change of 11%, against a bar of 3.5% and 22% for predicting no change", "least_change_taken_as_resolved": "13%"}, "mean bond length": {"bar": "missed, with an error in a change of 2.7% among films, against a bar of 2% and 22% for predicting no change", "least_change_taken_as_resolved": "4%"}, "mean coordination number": {"bar": "missed, with an error in a change of 13% (15% among films), against a bar of 10% and 69% for predicting no change", "least_change_taken_as_resolved": "17%"}}, "failed": {"Tauc gap, between like materials": "an error in a change of 29%, against a bar of 9% and 24% for predicting no change"}}, "density_g_per_cm3": {"mean": 4.544, "standard_error": 0.017, "cells": 6}, "youngs_modulus_gpa": null, "refractive_index": {"mean": 3.761, "standard_error": 0.035, "cells": 6}, "static_dielectric_constant": {"mean": 15.962, "standard_error": 0.076, "cells": 3}, "tauc_gap_ev": {"mean": 0.781, "standard_error": 0.054, "cells": 6}, "mean_coordination": {"mean": 3.247, "standard_error": 0.008, "cells": 6}, "mean_bond_length_angstrom": {"mean": 2.474, "standard_error": 0.003, "cells": 6}, "formation_energy_ev_per_atom": {"mean": 0.018, "standard_error": 0.004, "cells": 6}, "reuss_lower_bound_on_youngs_modulus_gpa": null, "neighbours": {"Ge": {"Ge": {"number": 1.528, "median_distance_angstrom": 2.485}, "Se": {"number": 0.319, "median_distance_angstrom": 2.44}, "Si": {"number": 1.079, "median_distance_angstrom": 2.418}, "Te": {"number": 0.833, "median_distance_angstrom": 2.686}}, "Se": {"Ge": {"number": 0.719, "median_distance_angstrom": 2.44}, "Si": {"number": 1.344, "median_distance_angstrom": 2.302}}, "Si": {"Ge": {"number": 1.438, "median_distance_angstrom": 2.418}, "Se": {"number": 0.796, "median_distance_angstrom": 2.302}, "Si": {"number": 1.111, "median_distance_angstrom": 2.358}, "Te": {"number": 0.654, "median_distance_angstrom": 2.547}}, "Te": {"Ge": {"number": 1.429, "median_distance_angstrom": 2.686}, "Si": {"number": 0.841, "median_distance_angstrom": 2.547}, "Te": {"number": 0.032, "median_distance_angstrom": 2.78}}}, "spectrum": {"note": "Near and below the gap it includes the defect states that so fast a quench leaves. There one cell's transition can dominate, and so coarse a mesh can exaggerate it.", "photon_energy_ev": [0.3, 0.8, 1.3, 1.8, 2.3, 2.8, 3.3, 3.8], "epsilon_2": [0.0, 1.726, 4.513, 6.708, 9.006, 11.496, 13.378, 14.304]}, "each_cells_hse06_gap_between_levels_at_gamma_ev": [0.767, null, 0.708, 0.973, 0.535, 0.708], "hse06_shift_of_the_spectrum_ev": 0.32, "each_cells_refractive_index": [3.729, 3.843, 3.709, 3.651, 3.877, 3.753], "notes_on_the_results": {"why_null": "Values of youngs_modulus_gpa and reuss_lower_bound_on_youngs_modulus_gpa that aren't known to be sound are left out.", "remarks": ["Cell 2 gave no response to a field. As VASP had left it, its gap in r²SCAN is under 0.25 eV, which is too narrow for a finite field.", "HSE06's highest filled and lowest empty levels at Γ may be a defect's.", "HSE06's shift is how much further apart it puts the six levels on each side of the gap, on average, than r²SCAN does.", "Tauc's line is fitted to the cells' mean r²SCAN spectrum of independent electrons, raised by HSE06's shift, where α is 100,000 to 400,000 cm⁻¹.", "The cells that have a spectrum have a mean density of 4.544 g/cm³.", "These cells' mean spectrum absorbs at the index's wavelength (α is about 20,000 cm⁻¹, before any cap), so that figure is the real part.", "The index depends on the place and the shape of its cut. With a linear ramp from 0.2 eV below the cut to 0.2 eV above it, in place of the cap, it would be 3.888."]}, "run_times": ["melt and quench on a learned NEP in LAMMPS, and an anneal on PET-MAD-S 1.6, 6 runs (100 atoms): 745 to 1,446 s each on 4 vCPUs (AMD EPYC, Intel Xeon).", "r²SCAN+rVV10 relaxation in our DFT code, 6 runs (100 atoms): 66 to 140 s each on 8 vCPUs (AMD EPYC, Intel Xeon).", "r²SCAN optical spectrum and HSE06 levels in our DFT code, 6 runs (100 atoms): 94 to 123 s each on 16 vCPUs (AMD EPYC)."]}